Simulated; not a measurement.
{"formula": "K2PtSeS", "space_group": "Imm2", "property": "spin–orbit splittings at the band edges", "method": {"name": "r²SCAN with spin–orbit coupling", "program": "dft", "known_error": "In our tests on 11 semiconductors with no atom heavier than tellurium, r²SCAN's split-off energies were typically 5% under the measured ones (in Carrier and Wei, arXiv:cond-mat/0403409), while its gaps are usually too narrow, and its spin splittings have had only one test against measurement (Sakano et al., arXiv:1205.3005)."}, "notes": ["The bands, and so the gap, were made self-consistent with spin–orbit coupling, with no atom moved.", "Coordinates of k are in the reciprocal axes of the conventional cell.", "The remaining notes are on the crystal's structure and ground state.", "The gap in r²SCAN+rVV10 is typically 20 to 30% too narrow, by our tests."], "values": {"r²SCAN_gap_without_the_coupling_eV": 1.37, "r²SCAN_gap_with_the_coupling_eV": 1.3, "valence_top_at": "near k = (0, 0.83, 0)", "conduction_bottom_at": "near k = (0.26, 0, 0.51)", "valence_spin_splitting_meV": 9, "valence_spin_splitting_coefficient_α_eV_Å": "under 0.05", "conduction_spin_splitting_meV": 97}, "structure": {"cell": {"a": 3.672, "b": 9.467, "c": 7.191}, "sites": [["K", "4d", 0, 0.1956, 0], ["Pt", "2a", 0, 0, 0.4785], ["Se", "2b", 0, 0.5, 0.2096], ["S", "2b", 0, 0.5, 0.7681]], "relaxed_in": "r²SCAN+rVV10", "starting_structure": "a calculated one from the Open Quantum Materials Database"}, "ground_state": {"method": "r²SCAN+rVV10", "program": "dft", "energy_above_hull_meV_per_atom": 6, "magnetic_order": "none"}, "notes_on_the_results": {"notes": ["Without the coupling, neither edge is a threefold level that lies clear of the other bands, so no split-off energy is given.", "Spins at the valence edge: the band's two branches lie 9.4 meV apart. The edge lies 0.111 Å⁻¹ from the zone-boundary point k = (0, 1, 0), where time reversal makes them meet, and 3.1 meV higher than the band there. Near that point they have no splitting that is linear in k, or one with a coefficient under 0.05 eV Å. The fit gives about 0.043, which is too small to be resolved here.", "Spins at the conduction edge: the band's two branches lie 97 meV apart, with their spins along [0 1 0]. The edge is a valley away from the k-points at which time reversal makes them meet, so it has no linear coefficient."]}, "run_times": {"this_property": ["r²SCAN single point, 2 runs (5 atoms): 8 s (80 k-points) and 14 s (288 k-points) on 4 vCPUs (Intel Xeon).", "r²SCAN single point with band energies, 2 runs (5 atoms, 80 k-points): 13 s (bands at 39 k-points) and 19 s (bands at 102 k-points) on 4 vCPUs (Intel Xeon).", "r²SCAN+SOC single point with band energies (5 atoms, 80 k-points, with a search for the band edges over many further k-points): 25 s on 16 vCPUs (Intel Xeon).", "Together these used 10 vCPU-minutes."]}}